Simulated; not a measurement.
{"formula": "NaSi3BO8", "space_group": "P-1", "property": "the elastic constants, and the bulk, shear and Young's moduli", "method": {"name": "small strains, starting from the crystal as relaxed in r²SCAN+D4", "program": "our DFT code", "run_in": "r²SCAN+D4", "as_run": ["Our DFT code strained the relaxed crystal, in r²SCAN+D4."], "by_quantity": ["bulk modulus: r²SCAN+D4, Hill's mean"], "in_general": "The cell is strained slightly along each independent direction, its atoms are relaxed, and the elastic constants are read from the stresses, in the ground state's own method and magnetic order. The moduli are Hill's means for a dense polycrystal at 0 K. They say how a perfect crystal gives at first, and nothing of when it yields or breaks. Our DFT code, VASP or ABINIT gives the forces and stresses, and our own scripts fit the constants to them. Outside our DFT code they also relax the atoms, and they correct VASP's stress for its cutoff."}, "notes": ["Our DFT code strained the relaxed crystal, in r²SCAN+D4."], "structure": {"cell": {"a": 6.801, "b": 7.163, "c": 7.416, "alpha": 115.62, "beta": 100.59, "gamma": 106.98}, "sites": [["Na", "2i", 0.1315, 0.2628, 0.247], ["Si", "2i", 0.2096, 0.8161, 0.1962], ["Si", "2i", 0.3191, 0.8009, 0.6005], ["Si", "2i", 0.3537, 0.5436, 0.817], ["B", "2i", 0.2216, 0.1717, 0.8529], ["O", "2i", 0.0032, 0.1421, 0.8726], ["O", "2i", 0.2017, 0.7077, 0.3487], ["O", "2i", 0.2131, 0.9407, 0.7528], ["O", "2i", 0.2349, 0.6491, 0.9808], ["O", "2i", 0.2713, 0.2752, 0.7276], ["O", "2i", 0.2745, 0.5669, 0.607], ["O", "2i", 0.3827, 0.3134, 0.0753], ["O", "2i", 0.4182, 0.0632, 0.3268]], "relaxed_in": "r²SCAN+D4", "starting_structure": "a measured one from the Crystallography Open Database"}, "values": {"bulk_modulus_in_GPa": 78, "shear_modulus_in_GPa": 51, "Young's_modulus_in_GPa": 126}, "notes_on_the_results": {"notes": ["Elastic constants in GPa (atoms relaxed under strains of about 1%, x along a and y in the plane of a and b): C₁₁ = 231, C₁₂ = 13.6, C₁₃ = 51.6, C₂₂ = 177, C₂₃ = 47.6, C₃₃ = 122, C₄₄ = 60.4, C₅₅ = 41.0, C₆₆ = 40.4, C₁₄ = 1.3, C₁₅ = 14.9, C₁₆ = 9.0, C₂₄ = −33.3, C₂₅ = 6.9, C₂₆ = −12.1, C₃₄ = −21.1, C₃₅ = 7.1, C₃₆ = 5.7, C₄₅ = 0.0, C₄₆ = 8.2, C₅₆ = −4.3.", "A polycrystal, by Hill's mean: bulk modulus 78.2 GPa, shear modulus 51.3 GPa, Young's modulus 126 GPa, Poisson's ratio 0.23.", "A scan of these strained cells with the program dftd4 found no sharp step in D4."]}, "run_times": {"this_calculation": ["Our DFT code, r²SCAN+D4 relaxation in a fixed cell for the elastic constants, 13 runs (26 atoms, 64 k-points): from 11 s (2 steps) to 49 s (6 steps) on 16 vCPUs, summing to 5.4 min.", "dftd4, D4 dispersion coefficients under strain (26 atoms): 4 s on 4 vCPUs (AMD EPYC).", "Together these used 87 vCPU-minutes."]}}